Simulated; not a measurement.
{"subject": "Diffusion of one Cu adatom on hydroxylated α-Al₂O₃(0001), with 15.3 bridging OH per nm²", "series": ["Adatoms on hydroxylated α-Al₂O₃(0001), with 15.3 bridging OH per nm², in which the adatom changes"], "substrate": "The cell has Al₄₉H₂₁O₈₄ and one adatom, in 12.58 × 12.58 Å at 120°, and is 23.0 Å high. The slab was cut from the bulk crystal, with 4 Al–O₃–Al layers, of which the lowest is held. Each outer Al was replaced by three H. Its back is bare. Its lattice constants are r²SCAN+rVV10's. Its hydroxyls are in one of three equivalent ordered patterns, so any difference between directions belongs to that pattern, and not to the threefold crystal. The clean slab was relaxed in each semilocal method, also from one random shake, which found nothing lower by over 0.02 eV.", "method": {"r²SCAN+rVV10": "Plane-wave PAW in the DFT code, with a cutoff of 570 eV (the middle of a smooth one), 2 × 2 k-points centred on Γ, Gaussian smearing of 0.01 eV extrapolated to zero, and a dipole correction. Spin is collinear, with a free moment. Each site and saddle is converged to 0.03 eV/Å on DFT's own forces, and each saddle's DFT curvature along its path is negative or nearly zero, unless a doubt says otherwise. Forces had an SCF tolerance of 1e-6 eV an atom, which is looser than the default. Each energy had the default, and the program's search for lower electronic states.", "rev-vdW-DF2": "Converged in the same way in the same cell, with a cutoff of 510 eV. Its points began at r²SCAN+rVV10's, and it had no search of its own for other sites or paths.", "PBEsol": "Converged in the same way in the same cell, with a cutoff of 510 eV. Its points began at r²SCAN+rVV10's, and it had no search of its own for other sites or paths.", "HSE06+D3(BJ)": "Single points on r²SCAN+rVV10's structures, at 510 eV, with the search for lower electronic states. D3 has its published weights, under which its coefficients can jump along a path, so the barriers are HSE06's without it. Only each route's highest saddle was repeated.", "search": "The learned potential PET-MAD-S v1.6.0, corrected to this case's 406 r²SCAN+rVV10 points, proposed the structures. From 16 unlike places it found 57 sites and traced 72 paths between sites. Exchange with the surface's atoms isn't covered. Every energy here is DFT's, but which sites a saddle joins, and the stability of each point in other directions, rest on that corrected potential. Two uncorrected potentials also relaxed starts on and between the surface's caps. DFT tried 4 proposals of theirs, which gave no site under the lowest until then. Routes that stop at a minimum beneath the surface weren't sought.", "left_out": "The energies have no zero-point or thermal part, and no spin–orbit coupling. The cell is neutral, and the surface has no defects but those named."}, "known_errors": ["Against 87 measured barriers on flat faces, mostly of metals, r²SCAN+rVV10's median error is 26% (0.08 eV), more often too high than too low, which misses our mark of 20%. Between cases that share an adatom or a substrate and differ by over 0.1 eV, it has the right order in 169 of 186 pairs, with a mean error of 47% of the mean difference. The measurements have errors too, and those of different laboratories sometimes differ severalfold. Only 9 of them aren't on metals (Ge(001), Si(001), TiO2(110), graphene), and there the median error is 31% (0.09 eV), or 26% in PBEsol.", "Against 26 measured adsorption energies of metal atoms, nearly all on metals, r²SCAN+rVV10's median error is 26% (0.53 eV; always guessing the measured median gives 15%), and it binds too strongly in 21. That misses our mark of 10%.", "A harder search from other starts, begun on another potential, was made for 19 random cases of this sort (4 slower ones, on the less symmetric faces above all, had not ended, and may do worse). It changed 1 of 18 barriers by over 0.03 eV (+0.12 eV), and 3 more had a value in only one of the searches. Rearranged structures are only met by chance, and it met one over 0.1 eV below the usual search's lowest in 4 of those cases. In one its lowest site was 0.1 eV (3%) lower.", "Thicker or wider slabs of this sort weren't tried with an adatom."], "meanings": "An adsorption energy is from the clean slab and the free atom, and is negative where the atom binds. A barrier for hopping is the highest saddle on the lowest route that was found from the adatom's lowest site to a copy of it, less that site's energy. A structure counts as rearranged, and not as a site, if an atom of the slab has left its place, or if the adatom lies over 2 Å below where it would touch the slab from above (by covalent radii). Hydrogen isn't counted in that height, and at a site the hydrogens may have turned, and one may have left its atom, by up to 4.2 Å.", "doubts": ["Some of these results are doubtful; see the notes after them."], "energies_eV": {"adsorption energy at the search's lowest site, which is only metastable": {"r²SCAN+rVV10": -1.051, "rev-vdW-DF2": -0.79, "PBEsol": -0.992, "HSE06+D3(BJ)": -0.789}, "adsorption energy in a structure with a surface bond to H opened": {"r²SCAN+rVV10": -1.33, "rev-vdW-DF2": -0.794, "PBEsol": -1.006}}, "not_found": ["r²SCAN+rVV10 has no barrier for hopping in the easiest direction, as its search ended with no route whose site and highest saddle it had both matched to converged ones."], "agreement_between_methods": ["The adsorption energy spans 0.262 eV among these 4 methods, or 29% of their mean size.", "The adsorption energy in a structure with a surface bond to H opened spans 0.536 eV among these 3 methods, or 51% of their mean size.", "They agree on the sign of each energy that more than one of them gives."], "sites_and_saddles_in_r²SCAN+rVV10": {"lowest site": {"nearest_neighbours_A": "1 O at 1.96", "height_over_the_clean_slab's_outermost_atom_A": 1.09, "most_displaced_atom_of_the_slab_but_any_H_that_keeps_its_bond": "O, by 0.10 Å", "adatom's_Bader_charge_e": -0.02, "adatom's_Hirshfeld_moment_muB": 0.8, "cell's_moment_muB": 1.0, "highest_filled_and_lowest_empty_level_at_the_sampled_k_points_from_the_vacuum_eV": {"r²SCAN+rVV10": [-4.21, -2.66], "HSE06+D3(BJ)": [-4.18, -2.22]}, "atoms_around_the_adatom_A": "Cu 0.00 0.00 0.00; O -0.26 0.25 -1.93; H -1.18 0.58 -1.99; H 1.18 -1.78 -1.06; H -1.04 -1.90 -1.07; O 1.44 -1.81 -2.00; H 2.61 1.21 -1.11; H 0.31 2.94 -1.08; O -1.11 -2.22 -1.98; O 2.41 0.86 -1.98; Al 0.91 1.34 -2.85; H -3.24 -0.14 -1.07; Al 0.03 -1.28 -3.19; O 0.56 2.90 -2.00; O -3.04 -0.22 -2.01; H -1.98 2.88 -1.08; O -2.01 2.48 -1.95; H 3.35 -1.02 -1.91"}, "structure with a surface bond to H opened": {"found": "Apart from the search, by a relaxation that began with the atom inside such a bond. Here one O–H bond has gone from 0.96 to 2.73 Å, with that H 1.48 Å from the adatom. Any other method relaxed this structure.", "nearest_neighbours_A": "1 H at 1.48, 1 O at 1.85, 1 O at 2.00", "height_over_the_clean_slab's_outermost_atom_A": 0.53, "most_displaced_atom_of_the_slab_but_any_H_that_keeps_its_bond": "H, by 1.87 Å, with its neighbours 1 Cu at 1.48 Å", "adatom's_Hirshfeld_moment_muB": 0.66, "atoms_around_the_adatom_A": "Cu 0.00 0.00 0.00; H -0.80 -0.23 1.22; O -1.12 0.17 -1.46; O 1.39 0.56 -1.32; H -0.21 2.44 -0.51; O 0.73 -2.04 -1.33; H 2.10 1.23 -1.22; H -1.49 -1.85 -1.34; H 1.24 -2.44 -0.62; Al -0.03 1.13 -2.64; O -0.25 2.63 -1.45; Al 1.84 -0.94 -2.31; H -3.41 -0.76 -0.54; Al -2.67 0.63 -2.24; O 0.45 -0.47 -3.53; O -2.20 -2.51 -1.38; H 3.55 -1.17 -0.53; H -2.35 2.79 -1.37; O 3.36 -1.40 -1.44; O -3.10 2.17 -1.38; O -3.81 -0.50 -1.37"}}, "clean_surface": {"band_edges_on_a_Γ_centred_3x3_mesh_from_the_vacuum_eV": {"r²SCAN+rVV10": [-5.57, -0.57], "HSE06+D3(BJ)": [-6.32, -0.63]}, "the_same_at_the_k_points_of_the_adatom's_runs,_which_can_miss_the_edges": {"r²SCAN+rVV10": [-5.57, -0.57], "HSE06+D3(BJ)": [-6.32, -0.63]}}, "free_atom": {"moment_muB": {"r²SCAN+rVV10": 1.0, "rev-vdW-DF2": 1.0, "PBEsol": 1.0, "HSE06+D3(BJ)": 1.0}}, "notes_on_the_results": {"doubts": ["The search's lowest site opens no bond of the surface's caps. A separate start, with the atom inside one of the surface's bonds to H, ended with one O–H bond open, 0.28 eV lower in r²SCAN+rVV10. So any barriers are those of a metastable adatom, and the barrier to that reaction wasn't calculated.", "The search in r²SCAN+rVV10 stopped at its limit of paths or time, with rival routes untraced, so a barrier may be too high."]}, "run_times": ["r²SCAN+rVV10 relaxation of a clean slab (154 atoms): 145 s on 16 vCPUs (AMD EPYC).", "search for sites and paths on the learned potential PET-MAD-S v1.6.0 (155 atoms): 13,133 s on 16 vCPUs (AMD EPYC).", "r²SCAN+rVV10 single points that steer the search in the DFT code, 36 runs (155 atoms): 107 to 640 s each on 16 vCPUs (AMD EPYC, AMD EPYC 9755, Intel Xeon, Intel Xeon 6975P-C).", "search for sites and paths on the learned potential PET-MAD-S v1.6.0, corrected to the DFT points so far, 9 runs (155 atoms): 12,632 to 25,667 s each on 16 vCPUs (AMD EPYC, Intel Xeon).", "r²SCAN+rVV10 points that settle a minimum, and its search for lower states, in the DFT code, 3 runs (155 atoms): 1,421 to 2,338 s each on 16 vCPUs (AMD EPYC, Intel Xeon).", "r²SCAN+rVV10 points that settle a saddle, and its search for lower states, in the DFT code, 9 runs (155 atoms): 241 to 1,638 s each on 16 vCPUs (AMD EPYC, Intel Xeon).", "search for sites between the caps, on the learned potential PET-MAD-S v1.6.0 (155 atoms): 252 s on 16 vCPUs (AMD EPYC).", "search for sites between the caps, on the learned potential PET-OMat-S v1.0.0 (155 atoms): 352 s on 16 vCPUs (AMD EPYC).", "r²SCAN+rVV10 single points that steer the search in the DFT code, 50 runs (155 atoms): 13 to 31 s each on one H100.", "r²SCAN+rVV10 points that settle a minimum, and its search for lower states, in the DFT code, 8 runs (155 atoms): 46 to 121 s each on one H100.", "r²SCAN+rVV10 points that settle a saddle, and its search for lower states, in the DFT code, 16 runs (155 atoms): 38 to 141 s each on one H100.", "r²SCAN+rVV10 single point of a clean slab, with the search for lower states, in the DFT code (154 atoms): 167 s on 16 vCPUs (AMD EPYC).", "r²SCAN+rVV10 states of a free atom in the DFT code (1 atoms): 40 s on 8 vCPUs (AMD EPYC).", "r²SCAN+rVV10 single point of a clean slab, for its band edges, in the DFT code (154 atoms): 8 s on one H200.", "rev-vdW-DF2 relaxation of a clean slab, 2 runs (154 atoms): 82 to 162 s each on 16 vCPUs (AMD EPYC, Intel Xeon).", "rev-vdW-DF2 points that settle a minimum, and its search for lower states, in the DFT code, 2 runs (155 atoms): 55 to 62 s each on one H100.", "PBEsol relaxation of a clean slab, 2 runs (154 atoms): 75 to 232 s each on 16 vCPUs (Intel Xeon).", "PBEsol points that settle a minimum, and its search for lower states, in the DFT code, 2 runs (155 atoms): 42 to 48 s each on one H100.", "rev-vdW-DF2 single point of a clean slab, with the search for lower states, in the DFT code (154 atoms): 185 s on 16 vCPUs (Intel Xeon).", "rev-vdW-DF2 states of a free atom in the DFT code (1 atoms): 20 s on 8 vCPUs (AMD EPYC).", "PBEsol single point of a clean slab, with the search for lower states, in the DFT code (154 atoms): 157 s on 16 vCPUs (Intel Xeon).", "PBEsol states of a free atom in the DFT code (1 atoms): 11 s on 8 vCPUs (AMD EPYC).", "HSE06+D3(BJ) single point of a clean slab, with the search for lower states, in the DFT code (154 atoms): 50 s on one H100.", "HSE06+D3(BJ) states of a free atom in the DFT code (1 atoms): 29 s on 8 vCPUs (AMD EPYC).", "HSE06+D3(BJ) single point of a clean slab, for its band edges, in the DFT code (154 atoms): 14 s on one H100.", "HSE06+D3(BJ) single points, with the search for lower states, in the DFT code (155 atoms): 45 s on one H100."]}